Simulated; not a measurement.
{"formula": "LaCe3Ti4O12", "space_group": "Pm", "property": "magnetic ground state among collinear orders", "method": {"name": "r²SCAN+U (U = 1 eV on Ce and 1.4 eV on Ti)", "program": "dft", "known_error": "On oxides and halides of Ce and uranium we have tested it on only two measured magnets, which are too few to give its error."}, "notes": ["The moments are spins alone, and a site's is that within a sphere whose radius is about 0.4 of its atom's shortest bond.", "A label such as Ce1 counts that element's sites, in the structure's order.", "The electrons with a U may settle in several states, and this is the lowest that a search found in this cell. The moment on Ce is the spin alone, without the orbital moment, which opposes the spin and is usually larger.", "In our tests on oxides, the gap in r²SCAN with a U missed measured ones by 0.5 eV on average, and was about as often too wide as too narrow."], "caution": "Some of these results are doubtful; see the notes after them.", "values": {"magnetic_order": "ferromagnetic", "kind_of_order_is_decided_in_this_method": false, "net_moment_μB_per_formula_unit": 7.0, "magnetisation_T": 0.33, "site_moments_μB": {"Ce1": 0.98, "Ce2": 0.98, "Ce3": 0.96, "Ti1": 0.66, "Ti2": 0.67}, "list_of_orders": [{"order": "spins opposed in none of the Ti1–Ti1 pairs at 3.92 Å, none of the Ti2–Ti2 pairs at 3.93 Å, none of the Ti1–Ti1 pairs at 3.94 Å, none of the Ti1–Ti2 pairs at 3.99 Å, all of the Ce2–Ce3 pairs at 3.89 Å and all of the Ce1–Ce2 pairs at 3.98 Å", "energy_meV_per_magnetic_atom": -0.9}, {"order": "spins opposed in none of the Ti1–Ti1 pairs at 3.92 Å, none of the Ti2–Ti2 pairs at 3.93 Å, none of the Ti1–Ti1 pairs at 3.94 Å, none of the Ti1–Ti2 pairs at 3.99 Å, all of the Ce2–Ce3 pairs at 3.89 Å and none of the Ce1–Ce2 pairs at 3.98 Å", "energy_meV_per_magnetic_atom": -0.5}, {"order": "parallel spins", "energy_meV_per_magnetic_atom": 0}, {"order": "spins opposed in all of the Ti1–Ti1 pairs at 3.92 Å, all of the Ti2–Ti2 pairs at 3.93 Å, all of the Ti1–Ti1 pairs at 3.94 Å, all of the Ti1–Ti2 pairs at 3.99 Å, all of the Ce2–Ce3 pairs at 3.89 Å and none of the Ce1–Ce2 pairs at 3.98 Å", "energy_meV_per_magnetic_atom": 4.5}, {"order": "Ce opposed to Ti", "energy_meV_per_magnetic_atom": 6.5}]}, "structure": {"cell": {"a": 5.584, "b": 7.857, "c": 5.703, "beta": 89.98}, "sites": [["La", "1a", 0.0021, 0, -0.0031], ["Ce", "1a", 0.4785, 0, 0.4958], ["Ce", "1b", 0.5028, 0.5, 0.6031], ["Ce", "1b", 0.9792, 0.5, 0.1052], ["Ti", "2c", 0.4905, 0.2508, 0.0496], ["Ti", "2c", 0.9906, 0.2504, 0.5499], ["O", "1a", 0.5778, 0, 0.0656], ["O", "1a", 0.8981, 0, 0.5635], ["O", "1b", 0.0831, 0.5, 0.5341], ["O", "1b", 0.3989, 0.5, 0.0329], ["O", "2c", 0.1964, 0.2078, 0.2498], ["O", "2c", 0.2859, 0.205, 0.7488], ["O", "2c", 0.6967, 0.2953, 0.3497], ["O", "2c", 0.7857, 0.2948, 0.8513]], "relaxed_in": "r²SCAN+U (U = 1 eV on Ce and 1.4 eV on Ti)", "starting_structure": "a guess, made by putting other elements into another crystal's structure, and relaxing or resizing it with learned potentials"}, "ground_state": {"method": "r²SCAN+U", "program": "dft", "energy_above_hull_meV_per_atom": 3}, "notes_on_the_results": {"notes": ["By their coarse meshes of k-points, the list's energies can be several meV off.", "The magnetic order is undecided, since the lowest states are too close to rank with confidence. One of them has a net moment of 5.0 μB per formula unit, and the values are for another. The pairs of Ti spins that O bridges at over 140° are Ti–O–Ti at 3.93 Å (150 to 152°) and 3.99 Å (150 to 152°).", "This is the lowest state found from 53 collinear starts. The list's distances and energies, per Ce or Ti atom, are from rougher runs with fewer k-points, on the structure relaxed from parallel spins. With the two compared states relaxed and with the full k-points, the best other state (spins opposed in none of the Ti1–Ti1 pairs at 3.92 Å, none of Ti2–Ti2 at 3.93 Å, none of Ti1–Ti1 at 3.94 Å, half of Ti1–Ti2 at 3.99 Å, none of Ce2–Ce3 at 3.89 Å and none of Ce1–Ce2 at 3.98 Å) lies 1.8 meV per Ce or Ti atom higher. In the rougher runs, an opposed order at +2.0 meV per Ce or Ti atom has a gap in r²SCAN+U that is 0.35 eV wider than parallel spins'. The list leaves out further states, from +0.6 up."]}}